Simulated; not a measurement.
{"formula": "AlN", "space_group": "P6_3mc", "property": "phonon-limited carrier mobility", "of": {"carriers": "electrons"}, "method": {"name": "Iterated Boltzmann equation with all phonons and electron–phonon matrix elements in PBEsol at the structure given, dipoles and quadrupoles included, on bands that our own script fitted to HSE06's, without spin–orbit coupling", "program": "ABINIT 10.8.3, and our DFT code for HSE06's bands", "known_error": "It leaves out defects, dopants and two-phonon scattering, and in our tests on ten mobilities it gave 0.7 to 3.2 times the measured value, and typically 1.7 times. Those tests didn't give the force constants the widened gap's screening."}, "notes": ["The conductivity mass is the harmonic mean over three axes.", "Values without an axis are means over directions.", "The acoustic phonons' share is that of the resistivity's mean over directions, on the coarser mesh of wavevectors.", "The remaining notes are on the crystal's structure and ground state.", "The gap in r²SCAN is typically 20 to 30% too narrow, by our tests."], "caution": "The crystal's structure or ground state is in some doubt; see the notes after the results.", "structure": {"cell": {"a": 3.107, "c": 4.978}, "sites": [["Al", "2b", "1/3", "2/3", 0], ["N", "2b", "1/3", "2/3", 0.3816]], "relaxed_in": "r²SCAN", "starting_structure": "a measured one from the Crystallography Open Database"}, "values": {"drift_mobility_300K_cm2_per_V_s": 770, "drift_mobility_by_axis_300K_cm2_per_V_s": {"a": 890, "c": 550}, "weighted_mobility_300K_cm2_per_V_s": 130, "diffusion_coefficient_300K_cm2_per_s": 20, "momentum_relaxation_time_300K_fs": 140, "acoustic_branches_share_of_resistance_to_nearest_5_percent": 55, "conductivity_mass_300K_in_electron_masses": 0.31, "conductivity_mass_by_axis_300K_in_electron_masses": {"a": 0.32, "c": 0.3}, "density_of_states_mass_of_all_valleys_300K_in_electron_masses": 0.31, "effective_density_of_states_300K_1e19_per_cm3": 0.42, "modelled_seebeck_coefficient_at_1e18_per_cm3_300K_microvolt_per_K": -320, "modelled_highest_power_factor_300K_microwatt_per_cm_K2": 22, "electronic_permittivity": 4.0, "static_permittivity": 7.9, "highest_phonon_energy_meV": 115}, "measured": ["The measured static permittivity is 9.32, along c (quoted by Wang et al., arXiv:2506.09240, 2025).", "The measured static permittivity is 7.76, in the basal plane (quoted by Wang et al., arXiv:2506.09240, 2025).", "The measured electronic permittivity is 4.35, along c (quoted by Wang et al., arXiv:2506.09240, 2025).", "The measured electronic permittivity is 4.16, in the basal plane (quoted by Wang et al., arXiv:2506.09240, 2025).", "A static permittivity can change greatly with temperature where a phonon is soft."], "ground_state": {"method": "r²SCAN", "program": "our DFT code", "energy_above_hull_meV_per_atom": 0, "magnetic_order": "none"}, "notes_on_the_results": {"notes": ["The electrons lie in one valley at Γ.", "The permittivities are PBEsol's, with its gap widened by 1.43 eV, as much as HSE06 widens it between PBEsol's edges. 1/ε∞ − 1/ε₀, together with the polar phonons' energy, sets how strongly those of long wavelength scatter. At shorter wavelengths the scattering keeps more of PBEsol's own screening.", "The long-range part of PBEsol's force constants is given the same widened gap's screening, by our own script. That is approximate, since its reach in wavevector (0.25 Å⁻¹) is our own choice. It stiffens the polar phonons further from Γ than their fields are strengthened, which can leave the mobility a little too high.", "The Seebeck coefficient and the power factor are from a model with these carriers alone, in which the conductivity is a power of the energy, fitted to the Boltzmann equation's solution. The power factor is the highest within the doping that the model covers, at about 9 × 10¹⁸ per cm³. The model leaves out scattering by dopants, screening by their carriers, and phonon drag. In our tests on 19 samples of seven crystals, within the doping that it covers, it gave 0.3 to 1.4 times the measured Seebeck coefficients, and typically 0.8 times. It gave 1.2 to 6 times four measured power factors. Whether a crystal with so wide a gap can be doped that far isn't calculated.", "With PBEsol's own bands (conductivity mass 0.31 mₑ) and electronic permittivity (4.5), the mobility would be about the same. With a third as many wavevectors for the carriers, the mobility is 6% higher. That is for the mean. The coarser mesh gives 930 in the basal plane and 600 along c.", "The remaining notes are on the crystal's structure and ground state.", "Only estimates put some other structures of this formula higher, so one may still be lower. They rest partly on a stored DFT result in our DFT code's r²SCAN, and partly on structures that a learned potential relaxed, and DFT didn't."]}, "run_times": {"this_property": ["ABINIT, PBEsol search for band valleys with its ground state (4 atoms): 64 s on 32 vCPUs (AMD EPYC).", "ABINIT, PBEsol DFPT electron–phonon coupling with its ground state and iterative Boltzmann mobilities, 2 runs (4 atoms, 100-point q-mesh, k-meshes up to 94×94×54 near the band edge): 12 to 15 min each on 60 vCPUs (AMD EPYC).", "Of the other, which is a whole calculation too, this record uses only the comparison on PBEsol's own bands."]}}